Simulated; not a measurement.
{"formula": "LaY0.5In0.5O3", "space_group": "Pnma", "property": "random alloy", "of": {"alloy": "LaY1-xInxO3", "x": 0.5}, "method": {"name": "r²SCAN on a special quasirandom cell of 120 atoms, at 0 K and without the entropy of mixing; the gap is HSE06's without spin–orbit coupling, self-consistent on one k-point, plus what a dense mesh adds in the end members, and with degenerate band edges averaged", "program": "The DFT code, and icet 4.0 for the arrangement", "known_error": "In our tests on crystals other than halides to which it gave 4 to 6 eV, HSE06 missed 14 measured band gaps by 0.4 eV on average, nearly always too narrow, and 28 edges of absorption by as much, either way."}, "notes": ["The distances are means over each shared site's 6 nearest atoms.", "Coordinates of k are in the reciprocal axes of the conventional cell."], "structure": {"cell": {"a": 6.023, "b": 8.391, "c": 5.807}, "sites": [["La", "4c", 0.0515, 0.25, 0.4846], [{"Y": 0.5, "In": 0.5}, "4a", 0, 0, 0], ["O", "4c", 0.4476, 0.25, 0.6216], ["O", "8d", 0.1963, 0.5643, 0.6942]], "relaxed_in": "r²SCAN", "starting_structure": "one between the relaxed LaYO3 and LaInO3, both begun in the structure of LaYO3, which is a calculated one from the Materials Project"}, "values": {"band_gap_eV": 5.25, "band_gap_with_spin_orbit_eV": 5.25, "gap_type": null, "bowing_at_this_x_eV": null, "end_members_gaps_in_this_structure_eV": {"LaYO3": 6.33, "LaInO3": 4.31}, "mixing_energy_meV_per_atom": 4.8, "interaction_parameter_eV_per_shared_site": 0.096, "formation_energy_eV_per_atom": -3.275, "density_g_per_cm3": 6.54, "volume_Å3_per_atom": 14.67, "volume_above_vegards_law_percent": 0.0, "mean_nearest_neighbour_distances_Å": {"Y–O": 2.25, "In–O": 2.19}}, "ground_state": {"method": "r²SCAN", "program": "dft", "energy_above_hull_meV_per_atom": 13}, "notes_on_the_results": {"notes": ["The valence top has only 42% of its weight at zone-boundary point k = (0, 0.5, 0.5), unlike an end member's, so the gap counts as neither direct nor indirect. It may be narrower in a larger cell.", "The bowing has no value, since a band edge is unlike the end members'. Taken as they stand, the gaps would give 1.20 eV.", "That figure is of the gap from zone-boundary point k = (0, 0.5, 0.5) to Γ, which is 6.51 eV in LaYO3 and 4.59 in LaInO3.", "Among measured and predicted phases the hull is of LaInO3 (Pnma), La2O3 (P-3m1) and Y2O3 (Ia-3), and lies 8 meV per atom below the end members in this structure, from which the mixing energy is taken.", "The structure is the supercell's average, in LaYO3's symmetry, and the atoms lie up to 0.20 Å from its sites. A learned potential took the relaxation's first steps, and DFT finished it.", "The formation energy is relative to double hcp La, hcp Y (ferromagnetic in r²SCAN, unlike the real metal; the moments lower that metal by about 40 meV per Y atom), tetragonal In and O₂ molecules."]}, "run_times": {"this_property": ["r²SCAN single point, 2 runs (20 atoms): 12 s (36 k-points, spin-polarised) and 16 s (144 k-points) on 4 vCPUs (Intel Xeon 6975P-C).", "r²SCAN relaxation (20 atoms, 36 k-points, 6 steps): 36 s on 4 vCPUs (Intel Xeon Platinum 8259CL).", "r²SCAN single point with band energies, 3 runs (20 atoms, 36 k-points): from 12 s (bands at 15 k-points) to 22 s (bands at 36 k-points) on 4 vCPUs, summing to 54 s.", "The learned potential PET-MAD, first guess at the structure, which DFT may not use (20 atoms): 12 s on 4 vCPUs (AMD EPYC).", "r²SCAN single point, 5 runs (20 atoms): from 19 s (48 k-points) to 35 s (150 k-points) on 4 vCPUs (Intel Xeon), summing to 2.1 min.", "r²SCAN relaxation, 3 runs (20 atoms): from 15 s (24 k-points, 2 steps) to 25 s (24 k-points, 6 steps) on 4 vCPUs (Intel Xeon), summing to 63 s.", "r²SCAN relaxation (120 atoms, 2×2×2 k-mesh, 6 steps): 3.4 min on 16 vCPUs (Intel Xeon).", "r²SCAN single point with band energies, 2 runs: 12 s (20 atoms, 36 k-points, bands at 72 k-points) and 2.1 min (120 atoms, 1 k-point, bands at 9 k-points) on 16 vCPUs (Intel Xeon).", "r²SCAN single point with band energies, 3 runs (20 atoms): from 9 s (6 k-points, bands at 5 k-points) to 15 s (36 k-points, bands at 4 k-points) on 4 vCPUs (Intel Xeon), summing to 34 s.", "The learned potential PET-MAD, relaxations of the shaken end members, with the choice of their supercell (120 atoms): 64 s on 4 vCPUs (AMD EPYC).", "HSE06 single point with band energies, 4 runs (20 atoms, bands at 5 k-points): from 28 s (24 k-points) to 63 s (6 k-points) on 16 vCPUs (Intel Xeon), summing to 2.6 min.", "icet and the learned potential PET-MAD, search for a special quasirandom structure, and its relaxation to start DFT from (120 atoms): 78 s on 4 vCPUs (AMD EPYC).", "r²SCAN+SOC single point with band energies, 2 runs (20 atoms, 6 k-points, bands at 5 k-points): 13 to 15 s each on 16 vCPUs (Intel Xeon).", "HSE06 single point with unfolded bands (120 atoms, 1 k-point, bands at 5 k-points): 75 min on 16 vCPUs (Intel Xeon).", "Together these used 23 vCPU-hours.", "Its runs, timed or not, include those on its pure end members."]}}